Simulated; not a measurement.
{"material": "Rh₂Ge on BP(001)", "family": "semiconductors under one contact", "design": {"semiconductor": "BP", "face": "(001)", "contact": "Rh2Ge"}, "name": "Rh₂Ge on BP(001)", "semiconductor": "BP", "semiconductor_face": "(001)", "contact": "Rh2Ge", "contact_structure": "Co₂Si type", "contact_space_group": "Pnma", "spin": "none, so any magnetic order is left out", "terminating_element": null, "segregated_element": null, "method": "Periodic cells of alternating semiconductor and contact, each with two interfaces and its own orientation of the contact, which takes the strain. The learned potential PET-MAD chose each cell's endings and arrangement. Our DFT code then relaxed all but the semiconductor's middle in r²SCAN (PAW, 480 eV). A barrier joins r²SCAN's Fermi level to the bulk's HSE06 band edges through the electrostatic potential in that middle, with spin–orbit coupling in the valence edge. It and the interface energy are means of the cell's two interfaces. The interface energy is against the bulk semiconductor and the strained contact, whose strain energy is the learned potential's, at the chemical potentials given, which are in the middle of any range that is left free, and against the pure element for any added atoms. That with no reservoir has each cell at the potentials that favour it least, of those that the two crystals allow. A relaxation has settled once its forces are under 0.12 eV/Å and the next step promises under 0.03 eV, or once they are under 0.35 eV/Å and two steps have gained under 0.03 eV.", "check_against_measurements": {"summary": "The calculated electron barriers were compared with 84 published values, for cleanly laid metals and a few silicides on 16 semiconductors, and their difference between two semiconductors under one contact was 0.42 eV off (root mean square), or 0.38 eV without two partly finished cases. Diamond, SiC, GaN and ZnO were then set aside, as their barriers had been 0.6 to 1.2 eV off in separate checks of changing the contact, and on the other eleven it was 0.30 eV off, against 0.58 eV for predicting none, with barriers that were 0.16 eV too low on average, and nearly 0.4 eV on ZnS, ZnTe and CdTe. The difference between two contacts on one III–V crystal was worse than predicting none, and so was that between two nitrides or other such compounds on Si or Ge. On Ge, counting a later comparison, six of the seven contacts that were calculated under 0.35 eV measure 0.49 to 0.60. The ordered alloys, InAs, GaSb, AlSb, AlP, BP, BAs, BeTe, CdSe, the polar faces of CdS, compound contacts on any of these but Si and Ge, hole barriers, interface energies and the effect of changing the face are unchecked.", "properties": {"electron barrier": {"bar": "missed, with an error in a change of 0.42 eV, against a bar of 0.40 and 1.50 for predicting no change, once two partly finished cases are counted", "least_change_taken_as_resolved": "0.45 eV"}}, "failed": {"a barrier's change between two contacts on one III–V crystal": "an error in a change of 0.22 eV, against a bar of 0.40 and 0.17 for predicting no change", "a barrier's change between two nitrides or other such compounds on Si or Ge": "an error in a change of 0.36 eV, against a bar of 0.40 and 0.26 for predicting no change"}}, "notes": ["with one cell, the barrier is that of the arrangement found, and another search could give a different one", "every interface is clean and at 0 K; the search lets the outer 3 to 4 Å of each crystal mix, which for a reactive metal can take up most or all of the contact, as that may be only 11 Å thick", "the search is short and can miss the lowest arrangement, and the barriers have no image lowering or band bending", "the k-mesh is shifted to leave out the zone's centre, so states at a band's very edge aren't sampled; a negative barrier means that the Fermi level lies in the band, and its size is rough", "VASP supplied the band edges' small steps from the k-mesh to the true extrema, and the spin–orbit shift"], "caution": "Some of these results are doubtful; see the notes after them.", "electron_barrier_eV": 1.45, "hole_barrier_eV": 0.5, "hse06_band_gap_eV": 1.95, "interface_energy_J_per_m2": 0.92, "interface_energy_with_no_reservoir_J_per_m2": 1.36, "values_are": "means over the cells", "cells_without_a_result": 0, "barrier_standard_error_eV": 0.14, "barrier_standard_error_is": "from the 0.14 eV by which such a contact's cells usually scatter", "chemical_potentials_against_the_elements_eV": {"B": -0.48, "P": -0.48, "Rh": -0.35, "Ge": -0.7}, "cells": [{"contact_face": "(001)", "contact_strains_percent": [-0.6, -6.1], "area_angstrom2": 61.6, "formula": "B54Ge24P61Rh48", "electron_barrier_eV": 1.45, "hole_barrier_eV": 0.5, "interface_energy_J_per_m2": 0.92, "rough_electron_barriers_at_the_semiconductors_upper_and_lower_faces_from_the_field_in_its_middle_eV": [1.39, 1.51], "k_mesh": [4, 4, 1], "largest_force_eV_per_angstrom": 0.097, "relaxation_settled": true, "thickest_mixed_layer_angstrom": 0.5, "contact_atoms": 72, "contact_atoms_over_3.6_angstrom_from_the_semiconductors": 52, "structure_from_the_learned_potential": {"lattice_angstrom": [[6.409, 0.0, 0.0], [0.0, 9.614, 0.0], [2.955, -1.191, 39.235]], "species": ["Ge", "Ge", "Ge", "Rh", "Rh", "Rh", "Ge", "Ge", "Ge", "Rh", "Rh", "Rh", "Rh", "Rh", "Rh", "P", "P", "P", "P", "P", "P", "B", "B", "B", "B", "B", "B", "P", "P", "P", "P", "P", "P", "B", "B", "B", "B", "B", "B", "P", "P", "P", "P", "P", "P", "B", "B", "B", "B", "B", "B", "P", "P", "P", "P", "P", "P", "B", "B", "B", "B", "B", "B", "P", "P", "P", "P", "P", "P", "B", "B", "B", "B", "B", "B", "P", "P", "P", "P", "P", "P", "B", "B", "B", "B", "B", "B", "P", "P", "P", "P", "P", "P", "B", "B", "B", "B", "B", "B", "P", "P", "P", "P", "P", "P", "B", "B", "B", "B", "B", "B", "P", "P", "P", "P", "P", "P", "B", "B", "B", "B", "B", "B", "P", "P", "P", "P", "P", "P", "Rh", "Rh", "Rh", "P", "Rh", "Rh", "Rh", "Ge", "Ge", "Ge", "Rh", "Rh", "Rh", "Ge", "Ge", "Ge", "Rh", "Rh", "Rh", "Rh", "Rh", "Rh", "Ge", "Ge", "Ge", "Rh", "Rh", "Rh", "Rh", "Rh", "Rh", "Ge", "Ge", "Ge", "Rh", "Rh", "Rh", "Rh", "Rh", "Rh", "Ge", "Ge", "Ge", "Rh", "Rh", "Rh", "Rh", "Rh", "Rh", "Ge", "Ge", "Ge", "Rh", "Rh", "Rh", "Rh", "Rh", "Rh"], "cartesian_positions_angstrom": [[5.093, 8.648, -14.42], [0.605, 5.398, -14.354], [2.871, 2.093, -14.289], [4.732, 3.548, -14.193], [2.331, 7.066, -13.958], [0.554, 0.378, -13.865], [3.47, 5.236, -13.134], [0.071, 2.653, -12.845], [2.854, 9.231, -12.762], [4.859, 8.043, -11.906], [4.662, 1.458, -11.862], [1.478, 4.798, -11.855], [1.949, 1.74, -11.802], [1.109, 7.954, -11.701], [5.227, 4.826, -11.684], [4.8, 3.145, -10.261], [1.56, 0.032, -10.243], [4.809, 9.565, -10.229], [1.595, 6.385, -10.211], [4.826, 6.455, -10.219], [1.64, 3.255, -10.176], [3.188, 9.587, -9.109], [3.214, 6.414, -9.098], [6.407, 3.183, -9.09], [6.394, 0.017, -9.078], [3.233, 3.229, -9.07], [0.004, 6.416, -9.054], [3.206, 1.596, -7.964], [6.401, 4.799, -7.944], [3.197, 8.009, -7.95], [3.225, 4.819, -7.942], [6.404, 1.603, -7.938], [0.01, 8.022, -7.937], [1.606, 4.805, -6.814], [4.807, 8.016, -6.809], [1.605, 1.598, -6.812], [4.801, 1.602, -6.807], [4.812, 4.812, -6.794], [1.606, 8.014, -6.799], [1.605, 3.203, -5.677], [1.603, 6.408, -5.673], [1.607, 0.001, -5.669], [4.802, 3.204, -5.671], [4.811, 6.415, -5.669], [4.806, 0.001, -5.671], [3.206, 0.001, -4.532], [3.204, 3.204, -4.533], [3.206, 6.409, -4.535], [6.411, 0.001, -4.535], [6.409, 3.204, -4.537], [6.411, 6.41, -4.533], [3.205, 1.602, -3.399], [3.205, 4.807, -3.399], [3.205, 8.012, -3.399], [6.409, 1.602, -3.399], [6.409, 4.807, -3.399], [6.409, 8.012, -3.399], [4.807, 8.012, -2.266], [4.807, 1.602, -2.266], [4.807, 4.807, -2.266], [1.602, 8.012, -2.266], [1.602, 1.602, -2.266], [1.602, 4.807, -2.266], [4.807, 9.614, -1.133], [4.807, 3.205, -1.133], [4.807, 6.409, -1.133], [1.602, 9.614, -1.133], [1.602, 3.205, -1.133], [1.602, 6.409, -1.133], [0.0, 6.409, 0.0], [0.0, 0.0, 0.0], [0.0, 3.205, 0.0], [3.205, 6.409, 0.0], [3.205, 0.0, 0.0], [3.205, 3.205, 0.0], [0.0, 8.012, 1.133], [0.0, 1.602, 1.133], [0.0, 4.807, 1.133], [3.205, 8.012, 1.133], [3.205, 1.602, 1.133], [3.205, 4.807, 1.133], [1.602, 4.807, 2.266], [1.602, 8.012, 2.266], [1.602, 1.602, 2.266], [4.807, 4.807, 2.266], [4.807, 8.012, 2.266], [4.807, 1.602, 2.266], [1.602, 6.409, 3.399], [1.602, 0.0, 3.399], [1.602, 3.205, 3.399], [4.807, 6.409, 3.399], [4.807, 0.0, 3.399], [4.807, 3.205, 3.399], [3.191, 3.203, 4.534], [3.192, 6.412, 4.535], [3.199, -0.002, 4.533], [0.012, 3.204, 4.533], [0.012, 6.41, 4.539], [0.007, -0.0, 4.536], [3.179, 4.808, 5.664], [3.194, 8.014, 5.679], [3.19, 1.596, 5.668], [0.014, 4.802, 5.672], [0.018, 8.013, 5.68], [0.018, 1.604, 5.67], [4.794, 4.803, 6.741], [4.809, 1.619, 6.754], [4.811, 8.006, 6.778], [1.605, 1.585, 6.849], [1.607, 8.026, 6.861], [1.601, 4.802, 6.86], [4.808, 0.024, 7.861], [4.808, 6.369, 7.877], [4.789, 3.226, 7.872], [1.607, 6.429, 8.01], [1.619, 3.168, 8.005], [1.59, 0.006, 8.062], [6.349, 3.188, 9.015], [6.356, 6.395, 9.074], [3.283, 0.041, 9.075], [3.266, 6.391, 9.085], [6.311, 0.005, 9.132], [3.268, 3.189, 9.125], [3.615, 8.038, 10.11], [5.848, 7.981, 10.16], [0.026, 4.758, 10.166], [5.955, 1.642, 10.17], [3.355, 4.799, 10.247], [3.608, 1.586, 10.29], [1.677, 4.606, 11.73], [4.987, 4.779, 11.87], [0.445, 2.298, 12.117], [1.338, 6.709, 12.242], [2.916, 8.358, 12.256], [5.785, 7.714, 12.438], [2.939, 1.461, 12.528], [0.862, 9.616, 12.817], [3.712, 6.321, 13.178], [4.8, 2.755, 13.154], [3.282, 4.196, 14.254], [5.414, 0.678, 14.168], [1.374, 7.299, 14.407], [3.593, 8.928, 14.674], [1.504, 2.67, 14.571], [5.9, 5.865, 14.837], [3.685, 6.618, 15.589], [5.781, 3.482, 15.327], [1.483, 0.328, 15.283], [1.492, 5.048, 16.147], [3.618, 1.873, 15.978], [5.802, 8.223, 16.099], [3.615, 4.159, 16.898], [5.754, 1.009, 16.748], [1.464, 7.39, 17.048], [1.266, 2.495, 17.186], [3.39, 8.943, 17.2], [5.537, 5.657, 17.327], [3.021, 6.105, 18.366], [5.141, 2.871, 18.287], [0.84, 9.406, 18.288], [0.656, 4.376, 18.691], [2.799, 1.245, 18.621], [4.93, 7.67, 18.6], [2.796, 3.56, 19.447], [4.908, 0.38, 19.451], [0.628, 6.789, 19.451], [0.644, 1.984, 20.086], [2.773, 8.394, 20.046], [4.919, 5.16, 20.119], [2.812, 6.034, 20.906], [4.906, 2.831, 20.891], [0.663, 9.224, 20.861], [0.88, 4.535, 21.221], [3.015, 1.305, 21.234], [5.114, 7.742, 21.182], [3.348, 4.066, 22.344], [5.624, 0.94, 22.302], [1.234, 7.28, 22.245], [1.41, 2.547, 22.568], [3.687, 9.031, 22.683], [5.736, 5.799, 22.629], [3.592, 6.655, 23.371], [5.734, 3.513, 23.49], [1.556, 0.143, 23.468], [1.444, 5.119, 24.232], [3.738, 1.809, 24.076], [5.807, 8.241, 24.01]]}, "structure_relaxed_in_r2scan": {"lattice_angstrom": [[6.409, 0.0, 0.0], [0.0, 9.614, 0.0], [2.944, -1.142, 39.24]], "species": ["Ge", "Ge", "Ge", "Rh", "Rh", "Rh", "Ge", "Ge", "Ge", "Rh", "Rh", "Rh", "Rh", "Rh", "Rh", "P", "P", "P", "P", "P", "P", "B", "B", "B", "B", "B", "B", "P", "P", "P", "P", "P", "P", "B", "B", "B", "B", "B", "B", "P", "P", "P", "P", "P", "P", "B", "B", "B", "B", "B", "B", "P", "P", "P", "P", "P", "P", "B", "B", "B", "B", "B", "B", "P", "P", "P", "P", "P", "P", "B", "B", "B", "B", "B", "B", "P", "P", "P", "P", "P", "P", "B", "B", "B", "B", "B", "B", "P", "P", "P", "P", "P", "P", "B", "B", "B", "B", "B", "B", "P", "P", "P", "P", "P", "P", "B", "B", "B", "B", "B", "B", "P", "P", "P", "P", "P", "P", "B", "B", "B", "B", "B", "B", "P", "P", "P", "P", "P", "P", "Rh", "Rh", "Rh", "P", "Rh", "Rh", "Rh", "Ge", "Ge", "Ge", "Rh", "Rh", "Rh", "Ge", "Ge", "Ge", "Rh", "Rh", "Rh", "Rh", "Rh", "Rh", "Ge", "Ge", "Ge", "Rh", "Rh", "Rh", "Rh", "Rh", "Rh", "Ge", "Ge", "Ge", "Rh", "Rh", "Rh", "Rh", "Rh", "Rh", "Ge", "Ge", "Ge", "Rh", "Rh", "Rh", "Rh", "Rh", "Rh", "Ge", "Ge", "Ge", "Rh", "Rh", "Rh", "Rh", "Rh", "Rh"], "cartesian_positions_angstrom": [[5.097, 8.587, -14.403], [0.598, 5.341, -14.369], [2.908, 2.061, -14.318], [4.766, 3.535, -14.201], [2.339, 6.999, -13.942], [0.588, 0.312, -13.873], [3.467, 5.166, -13.088], [0.115, 2.587, -12.9], [2.864, 9.192, -12.776], [4.888, 8.109, -11.895], [4.705, 1.522, -11.842], [1.457, 4.816, -11.872], [1.976, 1.728, -11.802], [1.124, 7.942, -11.726], [5.23, 4.774, -11.675], [4.776, 3.15, -10.221], [1.556, 0.023, -10.244], [4.821, 9.591, -10.208], [1.59, 6.381, -10.207], [4.832, 6.463, -10.234], [1.618, 3.268, -10.167], [3.183, 9.598, -9.118], [3.216, 6.418, -9.114], [6.395, 3.19, -9.081], [6.402, 0.024, -9.069], [3.209, 3.235, -9.061], [-0.004, 6.415, -9.058], [3.191, 1.598, -7.962], [6.392, 4.804, -7.94], [3.199, 8.013, -7.958], [3.214, 4.829, -7.941], [6.402, 1.608, -7.927], [0.015, 8.02, -7.938], [1.599, 4.81, -6.815], [4.808, 8.016, -6.816], [1.601, 1.601, -6.804], [4.792, 1.605, -6.81], [4.804, 4.816, -6.796], [1.609, 8.015, -6.802], [1.603, 3.208, -5.676], [1.601, 6.41, -5.674], [1.606, 0.001, -5.669], [4.798, 3.207, -5.673], [4.808, 6.416, -5.671], [4.802, 0.001, -5.677], [3.206, 0.001, -4.533], [3.201, 3.205, -4.533], [3.204, 6.41, -4.536], [6.407, 0.001, -4.538], [6.407, 3.204, -4.539], [6.41, 6.412, -4.534], [3.205, 1.602, -3.399], [3.205, 4.807, -3.399], [3.205, 8.012, -3.399], [6.409, 1.602, -3.399], [6.409, 4.807, -3.399], [6.409, 8.012, -3.399], [4.807, 8.012, -2.266], [4.807, 1.602, -2.266], [4.807, 4.807, -2.266], [1.602, 8.012, -2.266], [1.602, 1.602, -2.266], [1.602, 4.807, -2.266], [4.807, 9.614, -1.133], [4.807, 3.205, -1.133], [4.807, 6.409, -1.133], [1.602, 9.614, -1.133], [1.602, 3.205, -1.133], [1.602, 6.409, -1.133], [0.0, 6.409, 0.0], [0.0, 0.0, 0.0], [0.0, 3.205, 0.0], [3.205, 6.409, 0.0], [3.205, 0.0, 0.0], [3.205, 3.205, 0.0], [0.0, 8.012, 1.133], [0.0, 1.602, 1.133], [0.0, 4.807, 1.133], [3.205, 8.012, 1.133], [3.205, 1.602, 1.133], [3.205, 4.807, 1.133], [1.602, 4.807, 2.266], [1.602, 8.012, 2.266], [1.602, 1.602, 2.266], [4.807, 4.807, 2.266], [4.807, 8.012, 2.266], [4.807, 1.602, 2.266], [1.602, 6.409, 3.399], [1.602, 0.0, 3.399], [1.602, 3.205, 3.399], [4.807, 6.409, 3.399], [4.807, 0.0, 3.399], [4.807, 3.205, 3.399], [3.191, 3.203, 4.535], [3.192, 6.412, 4.537], [3.2, -0.002, 4.535], [0.013, 3.205, 4.534], [0.011, 6.41, 4.541], [0.007, 0.0, 4.539], [3.181, 4.808, 5.665], [3.194, 8.015, 5.679], [3.19, 1.597, 5.666], [0.015, 4.802, 5.672], [0.014, 8.013, 5.681], [0.015, 1.606, 5.669], [4.795, 4.802, 6.748], [4.806, 1.619, 6.757], [4.809, 8.004, 6.786], [1.603, 1.586, 6.846], [1.606, 8.027, 6.859], [1.603, 4.802, 6.86], [4.799, 0.026, 7.863], [4.81, 6.368, 7.886], [4.786, 3.226, 7.879], [1.612, 6.429, 8.001], [1.612, 3.17, 7.998], [1.586, 0.007, 8.044], [6.352, 3.196, 9.025], [6.37, 6.396, 9.082], [3.271, 0.04, 9.073], [3.265, 6.387, 9.09], [6.309, 0.007, 9.125], [3.254, 3.182, 9.134], [3.61, 8.038, 10.094], [5.865, 7.988, 10.146], [0.028, 4.767, 10.17], [5.932, 1.639, 10.157], [3.336, 4.796, 10.243], [3.585, 1.579, 10.298], [1.67, 4.612, 11.741], [4.958, 4.732, 11.862], [0.458, 2.293, 12.082], [1.348, 6.708, 12.259], [2.944, 8.316, 12.254], [5.813, 7.755, 12.423], [2.935, 1.424, 12.577], [0.865, 9.626, 12.785], [3.736, 6.296, 13.183], [4.821, 2.708, 13.15], [3.343, 4.18, 14.265], [5.389, 0.618, 14.151], [1.364, 7.368, 14.415], [3.536, 8.94, 14.712], [1.516, 2.737, 14.529], [5.918, 5.862, 14.858], [3.686, 6.617, 15.583], [5.803, 3.457, 15.342], [1.442, 0.41, 15.267], [1.496, 5.039, 16.127], [3.613, 1.849, 15.979], [5.795, 8.211, 16.105], [3.617, 4.162, 16.886], [5.759, 1.018, 16.737], [1.45, 7.384, 17.051], [1.279, 2.511, 17.21], [3.385, 8.914, 17.228], [5.537, 5.652, 17.346], [3.014, 6.109, 18.36], [5.131, 2.878, 18.266], [0.843, 9.421, 18.265], [0.671, 4.39, 18.694], [2.816, 1.248, 18.62], [4.94, 7.669, 18.609], [2.805, 3.567, 19.477], [4.916, 0.396, 19.466], [0.639, 6.82, 19.468], [0.658, 1.992, 20.057], [2.784, 8.405, 20.038], [4.928, 5.187, 20.101], [2.822, 6.029, 20.911], [4.923, 2.834, 20.875], [0.677, 9.219, 20.844], [0.869, 4.551, 21.235], [3.02, 1.309, 21.266], [5.112, 7.756, 21.202], [3.356, 4.032, 22.324], [5.647, 0.934, 22.277], [1.237, 7.276, 22.241], [1.375, 2.544, 22.55], [3.683, 9.028, 22.706], [5.725, 5.803, 22.646], [3.571, 6.634, 23.393], [5.713, 3.505, 23.53], [1.554, 0.138, 23.518], [1.436, 5.115, 24.205], [3.748, 1.78, 24.048], [5.804, 8.224, 23.998]]}}], "notes_on_the_results": {"notes": ["in cell 1 the two interfaces together are rich in the semiconductor's anions, as the search could choose among a face's endings and add atoms; a real contact with fewer to draw on could have another barrier", "the search could add or remove atoms at the chemical potentials given, as if from a reservoir, and the interface energy includes what that gained; had the two crystals been their only source, with pure elements left over, the same cells would give 1.36 J/m², or less if those elements reacted in turn"]}, "run_times": ["structure search with the learned potential PET-MAD (187 atoms): 1,312 s on 16 vCPUs (AMD EPYC).", "r²SCAN relaxation in our DFT code (187 atoms): 129 s on 16 vCPUs (AMD EPYC).", "r²SCAN single point in our DFT code (187 atoms): 1,025 s on 16 vCPUs (AMD EPYC)."]}